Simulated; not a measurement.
{"formula": "Ge", "space_group": "Fd-3m", "property": "point defect", "of": {"defect": "Ge vacancy", "site": ["Ge", "8a", 0.125, 0.125, 0.125]}, "method": {"name": "DD-RSH-CAM supercell at one k-point, with the atoms held where r²SCAN left them after a search in PBEsol, and corrected for its size", "program": "VASP 6.6.1, with our DFT code for the band gap and the permittivities, and pydefect 0.10.1 for the correction", "known_error": "This sort of defect wasn't checked systematically, but donors' levels deeper than 0.1 eV were 0.4 eV from measured ones on average, and anion vacancies' 0.2 eV."}, "notes": ["In silicon so small a cell misses the pairing of the vacancy's bonds, so +1 comes out stable, which it isn't, and in r²SCAN the levels were 0.4 eV off.", "Charges from +2 to −4 were calculated, in a supercell of 68 atoms whose images lie 10.8 Å apart. There, at one mean-value k-point, away from Γ, VASP relaxed 24 defect structures with PBEsol, and then, with r²SCAN, the best at each charge that the defect held. A relaxation stops, often at its first step in the second functional, once it is predicted to gain under 4 meV more in the first or 8 meV in the second, and that gain is counted. One that runs out of steps may have up to 50 meV left. The size correction (after Kumagai and Oba) uses a static permittivity of 11.6. Of three sites it is on the one that is lowest at a charge of 0, by 0.38 and 0.40 eV in PBEsol. Its other charges were started only there, and on another site its levels may differ."], "caution": "Some of these results are doubtful; see the notes after them.", "structure": {"origin_choice": 2, "cell": {"a": 15.249}, "sites": [["Ge", "8a", 0.125, 0.125, 0.125], ["Ge", "32e", 0.2169, 0.2169, 0.2169], ["Ge", "96g", 0.0674, 0.0674, 0.3704]], "relaxed_in": "r²SCAN", "starting_structure": "a calculated one from the Materials Project"}, "values": {"host_band_gap_eV": 1.49, "stable_charges": [2, 1, 0, -1], "transition_levels": [{"charges": "+2/+1", "above_valence_band_eV": 0.65, "below_conduction_band_eV": 0.84}, {"charges": "+1/0", "above_valence_band_eV": 0.73, "below_conduction_band_eV": 0.76}, {"charges": "0/-1", "above_valence_band_eV": 1.47, "below_conduction_band_eV": 0.02}]}, "ground_state": {"method": "r²SCAN", "program": "our DFT code", "energy_above_hull_meV_per_atom": 45, "magnetic_order": "none"}, "notes_on_the_results": {"notes": ["VASP then ran DD-RSH-CAM on five of the defect's structures and on the perfect cell, with the atoms held. Those are the states that were stable in r²SCAN or might become so, and the hybrid hasn't tested any other charge. The valence-band top is the perfect cell's highest level, moved by r²SCAN's step from its k-point to the true top, and the gap of 1.5 eV is DD-RSH-CAM's by our DFT code. DD-RSH-CAM's share of exact exchange falls from 100% at short range to 9% at long range, which is the inverse of the crystal's electronic permittivity, and is half way between at 0.4 Å.", "As the Fermi level rises through the gap, the defect's charge goes from +2 to +1, then 0, then −1. (+2/+1) lies 0.65 eV above the valence-band top and 0.84 eV below the conduction-band bottom. (+1/0) lies 0.73 eV above the valence-band top and 0.76 eV below the conduction-band bottom. (0/−1) lies 1.47 eV above the valence-band top and 0.02 eV below the conduction-band bottom.", "Counting from the valence-band top, the study from r²SCAN's energies, in HSE06's gap of 1.4 eV, has (+2/+1) at 0.40 eV; (+1/0) at 0.50 eV; (0/−1) at 1.30 eV. That puts (+2/+1) 1.02 eV, (+1/0) 0.92 eV and (0/−1) 0.11 eV below HSE06's conduction-band bottom.", "At a charge of 0, its 4 nearest Ge (at first 2.43 Å away) move about 0.25 Å inwards. At a charge of −1, with one unpaired electron and 48% of the atoms' spin on four Ge, its 4 nearest Ge (at first 2.43 Å away) move about 0.3 Å inwards. At a charge of +1, with one unpaired electron and 61% of the atoms' spin on four Ge, its 4 nearest Ge (at first 2.43 Å away) move about 0.1 Å inwards. At a charge of +2, its 4 nearest Ge (at first 2.43 Å away) move by under 0.05 Å on average.", "The charge +1 is stable by only 0.04 eV, which is within this method's error, so it may not be stable at all. The level (0/−1) lies so near the conduction-band bottom that the charge −1 may not be stable.", "The remaining notes are on the crystal's structure and ground state.", "Another structure of this formula, a measured one (COD 9011999) in space group Fd-3m too but with its atoms arranged differently, lies 44 meV per atom below the crystal.", "At its size, the gap in r²SCAN is typically 20 to 40% too narrow, by our tests, and can be under half the real one."]}, "run_times": {"this_property": ["Our DFT code, r²SCAN DFPT permittivity and Born charges with their ground state (34 atoms, 3×3×3 k-mesh, 4×4×4 k-mesh for the density and further k-points of its own for the field's response): 3.1 min on 16 vCPUs (AMD EPYC).", "Our DFT code, RPA@r²SCAN dielectric matrix at one q-point with its ground state (34 atoms, 1 k-point, 3,698 empty bands, 100 eV screening cutoff): 3.1 min on 16 vCPUs (AMD EPYC).", "Our DFT code, DD-RSH-CAM single point (34 atoms, 16 k-points): 2.5 min on 16 vCPUs (AMD EPYC).", "Our DFT code, DD-RSH-CAM's screened stand-in single point with band energies (34 atoms, 16 k-points, bands at 1 k-point): 2.2 min on 32 vCPUs (AMD EPYC).", "Our DFT code, r²SCAN single point (34 atoms, 16 k-points): 17 s on 4 vCPUs (AMD EPYC).", "Our DFT code, HSE06 single point with band energies (34 atoms, 16 k-points, bands at 1 k-point): 1.9 min on 32 vCPUs (AMD EPYC).", "Our DFT code, r²SCAN single point with band energies (34 atoms, 3×3×3 k-mesh, bands at 4 k-points): 10 s on 16 vCPUs (AMD EPYC).", "Our DFT code, r²SCAN DFPT Γ-point phonons, permittivity and Born charges with their ground state (34 atoms, 3×3×3 k-mesh, 4×4×4 k-mesh for the density and further k-points of its own for the field's response): 4.8 min on 16 vCPUs (AMD EPYC).", "pydefect, finite-size charge corrections, 29 runs: 2 to 4 s each on 4 vCPUs, summing to 74 s.", "Its runs, timed or not, include those on the perfect crystal, and the semilocal search for the defect's structures."]}}